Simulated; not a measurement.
{"formula": "Rb2Pb2BiSb", "space_group": "P3m1", "property": "relaxed structure and formation energy", "method": {"name": "r²SCAN+rVV10", "program": "dft"}, "notes": ["A learned potential took the relaxation's first steps, and DFT finished it. No distortion of lower symmetry was looked for, except any that an order of spins or orbitals brings, so the crystal may be unstable against one.", "The hull is built from a list of measured and predicted phases of these elements, in the same method. Most of those were relaxed by a learned potential and then loosely by DFT, which in a few left the potential's cell as it was.", "Without spin–orbit coupling, which lowers free atoms of Tl, Pb, Bi and Po, the cohesive energy is too high.", "A label such as Rb1 counts that element's sites, in the structure's order.", "The formation energy is relative to bcc Rb, fcc Pb, rhombohedral Bi and rhombohedral Sb.", "Our list of phases has no other structure of this formula, so none was compared.", "Without spin–orbit coupling, the gap in r²SCAN+rVV10 of a compound of Pb, Bi or Po can be far wider than the real one, as it is in PbTe and Bi₂Te₃.", "With spin–orbit coupling a gap in r²SCAN+rVV10 is usually too narrow, so it needn't be nearer the real one than the gap without."], "caution": "Some of these results are doubtful; see the notes after them.", "structure": {"cell": {"a": 4.618, "c": 13.178}, "sites": [["Rb", "1a", 0, 0, 0], ["Rb", "1b", "1/3", "2/3", 0.4944], ["Pb", "1c", "2/3", "1/3", 0.2913], ["Pb", "1c", "2/3", "1/3", 0.7956], ["Bi", "1a", 0, 0, 0.6821], ["Sb", "1b", "1/3", "2/3", 0.1841]], "relaxed_in": "r²SCAN+rVV10", "before_relaxation": {"source": "a calculated one from the Open Quantum Materials Database", "space_group": "P3m1", "cell": {"a": 4.664, "c": 13.355}, "sites": [["Rb", "1a", 0, 0, 0], ["Rb", "1b", "1/3", "2/3", 0.4941], ["Pb", "1c", "2/3", "1/3", 0.2892], ["Pb", "1c", "2/3", "1/3", 0.7941], ["Bi", "1a", 0, 0, 0.681], ["Sb", "1b", "1/3", "2/3", 0.1825]]}}, "values": {"formation_energy_eV_per_atom": -0.381, "energy_above_hull_meV_per_atom": 16, "cohesive_energy_eV_per_atom": 2.58, "band_gap_eV": 0.46, "gap_is_direct": false, "least_direct_gap_eV": 0.59, "density_g_per_cm3": 6.25, "volume_Å3_per_atom": 40.56, "magnetic_order": "none", "formation_energy_with_spin_orbit_eV_per_atom": -0.382, "band_gap_with_spin_orbit_eV": 0.0, "states_at_fermi_level_with_spin_orbit_per_eV_per_atom": null, "dimensions_of_bonding": 3, "is_polar": true, "nearest_neighbours_Å": {"Pb–Sb": 3.02, "Pb–Bi": 3.06, "Rb–Sb": 3.6, "Rb–Bi": 3.64}, "neighbours": {"Rb1": "3 Sb at 3.60 Å and 3 Pb at 3.79 Å", "Rb2": "3 Bi at 3.64 Å and 3 Pb at 3.78 Å", "Pb1": "3 Sb at 3.02 Å and 3 Rb at 3.78 Å", "Pb2": "3 Bi at 3.06 Å and 3 Rb at 3.79 Å", "Bi": "3 Pb at 3.06 Å and 3 Rb at 3.64 Å [1 more Rb at 4.19 Å]", "Sb": "3 Pb at 3.02 Å and 3 Rb at 3.60 Å [1 more Rb at 4.09 Å]"}, "lowest_mixture_of_other_formulas": [{"formula": "RbPbBi", "space_group": "C222_1", "share_of_atoms": 0.5, "formation_energy_eV_per_atom": -0.377, "structure_is_from": "our own calculations"}, {"formula": "RbPbSb", "space_group": "Pnma", "share_of_atoms": 0.5, "formation_energy_eV_per_atom": -0.416, "structure_is_from": "OQMD"}], "energy_above_that_mixture_meV_per_atom": 16}, "notes_on_the_results": {"notes": ["The values with spin–orbit coupling rest on a further run, with no atom moved. All the others leave it out. Its states at the Fermi level have no value with spin–orbit coupling, since the mesh of k-points doesn't resolve so few.", "With a gap as narrow as this crystal's, r²SCAN+rVV10 can put the wrong valley lowest, as it does in Ge.", "No moments survive from a start with parallel spins.", "The band gap is indirect, from a point near k = (0.07, 0.04, 0) to Γ. At their nearest, the two edges' k-points lie 0.15 Å⁻¹ apart. The least direct gap lies at a point near k = (0.06, 0.01, 0). Here k is in the reciprocal axes of the conventional cell.", "With spin–orbit coupling any gap is at most 0.04 eV."], "on_the_method": {"known_error": "On compounds with a large volume per atom in our tests, it missed measured formation enthalpies by 0.06 eV per atom and volumes by 1.7% on average. Its competing phases and elements may have used any of our builds. Put on one zero, their energies agreed within 0.13 meV per atom in nine of ten, but about one magnetic run in fifty ended in another state."}}, "run_times": {"relaxation_and_ground_state": ["The learned potential PET-MAD, first guess at the structure, which DFT may not use (6 atoms): 20 s on 4 vCPUs (AMD EPYC).", "r²SCAN+rVV10 single point, 2 runs (6 atoms): 10 s (72 k-points) and 15 s (50 k-points, spin-polarised) on 4 vCPUs (Intel Xeon).", "r²SCAN+rVV10 relaxation (6 atoms, 72 k-points, 8 steps): 27 s on 4 vCPUs (Intel Xeon).", "r²SCAN+rVV10 relaxation (6 atoms, 192 k-points, 6 steps): 12 s on 16 vCPUs (Intel Xeon).", "r²SCAN+rVV10 single point with band energies, 4 runs (6 atoms, 144 k-points): from 16 s (bands at 20 k-points) to 24 s (bands at 70 k-points) on 4 vCPUs (Intel Xeon), summing to 78 s.", "r²SCAN+rVV10+SOC single point with band energies, 2 runs (6 atoms, 72 k-points): 6 s (bands at 10 k-points) and 16 s (with a search for the band edges over many further k-points) on 16 vCPUs.", "r²SCAN+rVV10+SOC single point with density of states (6 atoms, 144 k-points, 1,152-point k-mesh for the density of states): 87 s on 16 vCPUs (Intel Xeon).", "Together these used 42 vCPU-minutes."]}}